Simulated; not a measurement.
{"film": "CoSi", "face": "CoSi(100)", "precursor": "Co(iPr-dad)2", "co_reactants": ["SiH4", "H2"], "abbreviations": {"iPr-dad": "1,4-diisopropyl-1,4-diazabutadiene, C8H16N2"}, "about": "A calculated cycle of thermal atomic layer deposition (ALD), in growth on one face of the film itself, so it says nothing of nucleation on another material. Its values are calculated, and use a measurement only where they say so. The precursor and the process may never have been tried, and volatility wasn't calculated. * marks an adsorbed species, (g) a gas and (s) a solid. Formulas show which atoms are joined, and no multiple bonds.", "caveat": "In rev-vdW-DF2's tests of this slab with Cl, CO and an adatom, a finer k-mesh than the energies' moved an energy of adsorption by up to 0.008 eV (0.5%), a wider cell (where the site was the same) by 0.005 eV (0.3%), and more held layers by 0.01 eV (0.7%), where the percentages are of those energies' mean size. The clean slab has no moment in rev-vdW-DF2, but r²SCAN+rVV10 has a magnetic state that is 20 meV an atom lower, which isn't used.", "series": ["Thermal ALD on CoSi(100) with SiH4 and then H2, in which the metal's precursor changes", "Thermal ALD on CoSi(100) from Co(iPr-dad)2, in which the co-reactant changes", "Thermal ALD from Co(iPr-dad)2 and SiH4 and then H2, in which the film or its face changes"], "conditions": "Co(iPr-dad)2 at 10 Pa for 2 s, then SiH4 at 100 Pa for 10 s, then H2 at 100 Pa for 10 s, each followed by 5 s in vacuum.", "method": {"slab": "The slab was cut from the crystal at rev-vdW-DF2's lattice (a = 4.419 Å), and is 7.5 Å thick, with its lowest 50% of atoms held and Co and Si outermost. In rev-vdW-DF2 it had the lowest surface energy, by only 1 to 3%, of 29 endings of 6 low-index faces that aren't polar, each in its smallest cell, at chemical potentials midway between those of the film's equilibria with its two neighbouring solids.", "dft": "Plane-wave PAW DFT in our DFT code. Each adsorbed fragment and each step was calculated alone on a slab about 11 to 14 Å wide. Learned potentials proposed poses and paths, and rev-vdW-DF2 gave the structures and the adsorbates' harmonic vibrations. r²SCAN+rVV10, optB88-vdW and RPBE are single points on those. optB88-vdW is close kin to rev-vdW-DF2, so their agreement shows little. RPBE has no dispersion, and can leave a molecule unbound on those structures, which acts as a false barrier to its landing, so its kinetics means little for bulky precursors. r²SCAN+rVV10 would make this slab a magnet, so for states with a moment it ran without spin, and rev-vdW-DF2's change with spin was added. ", "network": "The steps were listed by rule: the loss of each ligand, the scissions of small fragments, chosen transfers of H and of ligands, and the ways to volatile products. A step outside that list may be faster. A metal complex or silane that any of our cycles doses is taken only in the pose in which it lands, even where a step makes it on the face. Some have a form that is lower by 0.2 to about 2 eV, so such a step can be far too slow. A larger ligand breaks down only by the one or two routes that a rough search with the learned potential PET-MAD found easiest, and takes H in one order. That choice matters: for one Ru precursor, adding other cycles' carbon fragments cut the growth 7 to 600 times, and the precursor's own deposition thousands of times.", "rates": "Harmonic transition-state theory, on the adsorbates' own modes less a saddle's lowest, with those under 50 cm⁻¹ raised to that, and ideal gases with their full entropy. There's no tunnelling, and equivalent paths count once. Diffusion and a molecule's landing in its adsorbed state are assumed to have no barrier. An atom joins or leaves a solid, with no barrier, as a bare adatom. On a flat face a lone one usually lies well above the solid, so the last ligand may leave more easily at a real step or island. A metal atom can also do so with one of the face's O, as at a kink, and in a further run with one halogen. Either can give etching, which may or may not be real. Where DFT's layers of a compound film's own elements, or of Al or Zn, gather into islands, atoms also pass straight between those and the solids, which can speed etching as well as growth, though a step's values are a lone adatom's. Other atoms first have to leave theirs.", "simulation": "Our own mean-field rate equations, with 15 sites a nm² and nothing fitted to measurements, ran from the clean face for up to 100 cycles. Residues can go on building up for thousands, so even a growth that isn't marked as still changing may later fall, or stop. By-products never return, one with a metal, Si or B but no C or H leaves no faster than its vapour pressure in that functional allows (where it isn't also a reactant, and the calculated solids and 100 Pa of O2 can make it up; RPBE's is often many powers of ten above the others', and can give false etching), and the face keeps its structure. In a cycle, residues stay on top and block the face, and a solid that their chemical potentials favour is only noted. The precursor was also run by itself, on the steps that all its cycles on this face share, and once more with its metal's carbides, nitrides, oxides and phosphides free to grow and one atomic layer of the film within reach. Any carbon of its own can also become graphite, with no barrier, in a third such run, and in no other. In those three its own O, and its N except on a nitride, are crowded as its other fragments are. No other solid has a surface of its own, so the model can miss the growth of an oxide that ends a real window. The cycles ended sooner only where they repeated exactly, or were very slow to integrate. Any others are marked as still changing if their deposit varied by over 5% plus 0.005 atoms a nm² in the last 30, unless they swing. A swing's mean can depend on the time steps. The metal and each calculated compound of the film's two elements can grow, with no barrier to nucleation or to mixing, though a bare metal atom reaches a compound only through its pure solid, and one atomic layer of the earlier film can react in each cycle, or in the whole of a reactant's run by itself. Many windows rest on that depth. Si or B that nothing takes up stays adsorbed, so its dose limits itself by assumption. Bare foreign adatoms that are under 1e-20 a site name no solid, unless the face also holds islands of them, or bare carbon chains.", "crowding": "A fragment's binding weakens as in DFT's layers of it, or of one with the same two or more atoms other than H, and steeply beyond the densest, which a small cell can make too sharp for a large ligand. Any other, and NH3, is raised by the layer's spreading pressure times its van der Waals footprint, and if it's volatile by at most its binding. Any attraction in DFT's layers is left out, unless single atoms gather into islands. A gas with a calculated vapour pressure counts as volatile above 1e-4 Pa, a sharp switch that can itself start or stop the growth. Only this cycle's own layers lend their curves, so another cycle on this face may crowd the same fragment differently. A molecule that may lie on top of the layer takes almost no room, so one that evaporates slowly can pile up past a layer. A metal complex's saddle is raised as its reactants are, and any other by the mean of its two sides. There are no hydrogen bonds between unlike species, so NH3 and H2O are hindered too much. In 5678 of our rev-vdW-DF2 calculations of a fragment or a saddle in a layer of another, made after this rule was chosen, the mean rise was 0.52 eV, and 0.80 eV by this rule, whose mean error was 0.50 eV (77% of the rises' mean size). 40% of those layers were of O, CO, Cl or F, and 75% on pure metals. A full layer can jam, since a step's products need their whole size in it, which can give a false lack of growth. Growth can be very sensitive to those sizes: making one residue 7% smaller cut one cycle's a hundredfold, and giving fragments that differ only in H their own sizes, in place of one, moved some onsets by over 200 K, in several functionals alike. The model also assumes that H crowds only H, that bare metal atoms crowd only each other, that a co-reactant's own O, N, halogen, Si, B, Al or Zn species crowd only each other (but for O beside a halide or oxide precursor), and that all the rest crowd each other. In DFT's layers those groups do crowd each other. The assumption stands in for a real layer's defects and for reactions on top of it, so the groups' amounts can add up to more than a real face holds. One further run has a single group. Where a layer was calculated in two cells, and its lone fragment binds more strongly in the wider one than in the narrower, that gain is left out, as is any smaller repulsion."}, "checks_against_measurements": ["This model missed our pass mark against published processes (70% of each outcome right, and temperatures within 50 K, better than guessing their median and 75% in order). So did an earlier version, whose cases guided its changes. It ran at its own doses, on flat faces, and is fitted to no case, but wasn't built blind to any. Growth counted, self-limited or not, at any temperature that the paper tried, unless one foreign solid stayed favoured. The figures are rev-vdW-DF2's. Its new cases are too few for a pass. Of 6 processes that grew the metal, it grew it in 3, but all of those are just old cases with one more dose. In 6 that grew an oxide or a nitride, it grew no metal, but nothing else either. For 7 precursors, its temperatures of decomposition were a mean 219 K from the published ones (42% of the absolute temperature; +162 K with its sign), or 120 K (23%; +40 K) if their carbon can become graphite, against 85 K for guessing their median. Many of the published ones are only upper bounds, and one is disputed. On the old cases, which are no test of the changes, it grew the metal in 19 of the 24 that did (RPBE in 4, and rev-vdW-DF2 in 2 if every adsorbate crowds every other), and wrongly in 3 of the 11 that didn't. It was off by 78 K (16%; +58 K) in 18 lowest reported temperatures of growth, against 47 K for guessing, and by 267 K (50%; +255 K) in 8 of decomposition, or 126 K (24%; +37 K) with graphite, against 86 K. Temperatures outside 50 to 650 °C count as those ends, and without graphite 9 of the 15 precursors didn't decompose below 650 °C. Most of the processes that grew the metal burn the ligands of Ru, Rh or Ir, and none confirms the model's growth from a chloride, or of a silicide or an aluminide.", "Against the tabulated enthalpies of 26 whole reactions of 12 precursors (halides, carbonyls and RuO₄), for each molecule of precursor, the mean absolute error was 1.57 eV (47% of the mean size) in rev-vdW-DF2, 1.59 (47%) in r²SCAN+rVV10, 1.94 (57%) in optB88-vdW and 1.76 (52%) in RPBE. Every one was too far uphill in every method, so the methods' spread doesn't show this error. VASP repeated three of them in all but RPBE, and was a further 0.05 to 0.36 eV uphill (2% to 13% of the error). In rev-vdW-DF2, 93 differences between them of over 0.3 eV (5.1 on average) were 15% off, and 95% had the right sign. So rev-vdW-DF2 missed our pass mark (0.5 eV and 15%). For 3 that burn two precursors' ligands, the mean absolute error was 5.53 eV (8.9% of the mean size) in rev-vdW-DF2, 4.46 (7.1%) in r²SCAN+rVV10, 5.67 (9.1%) in optB88-vdW and 4.88 (7.8%) in RPBE. So rev-vdW-DF2 missed our pass mark (the same).", "Against 15 barriers of small molecules on Ru, Rh, Ir and NiAl, derived from measurements (three are those of functionals that match molecular beams, one of them RPBE), the mean absolute error was 0.41 eV (46% of the mean size) in rev-vdW-DF2, 0.50 (55%) in r²SCAN+rVV10, 0.35 (39%) in optB88-vdW and 0.16 (18%) in RPBE. On average rev-vdW-DF2 put the 7 from the gas 0.56 eV (77%) too low, the 5 splittings on the surface 0.29 eV (31%) too low and the 3 recombinations 0.28 eV (22%) too high. In rev-vdW-DF2, 29 differences between them of over 0.2 eV (0.87 on average) were 58% off, and 86% had the right sign. So rev-vdW-DF2 missed our pass mark (0.2 eV and 25%, with differences under 50% off and 85% right in sign). RPBE met it. Trends between faces are barely tested. No measured case had a halogen, a precursor or a large ligand, or was on Mo or a silicide.", "Against 9 binding energies of H, O and small molecules on Ru, Rh and Ir, derived from measurements, the mean absolute error was 0.33 eV (29% of the mean size) in rev-vdW-DF2, 0.49 (43%) in r²SCAN+rVV10, 0.33 (29%) in optB88-vdW and 0.29 (25%) in RPBE. In rev-vdW-DF2, all of them were too strong. RPBE's error is mostly that of NH₃ and two alkanes, which it binds too weakly or not at all. In rev-vdW-DF2, 7 differences between them of over 0.2 eV (0.61 on average) were 25% off, and 100% had the right sign. So rev-vdW-DF2 missed our pass mark (0.2 eV and 25%, with differences under 50% off and 85% right in sign). Trends between faces are barely tested. No measured case had a halogen, a precursor or a large ligand, or was on Mo or a compound."], "this_network": {"fragments": 75, "steps": {"with a saddle": 104, "with an estimated top": 1}, "layers": 16}, "how_steps_are_given": "Each functional's list is the reaction energy and the barrier (electronic, in eV), and log10 of the rate constant per second at 200, 300 and 400 °C. All are for the bare face, and count from reactants that lie apart, so crowding changes them. A rate is the constant times each reactant's coverage, and a landing's is for one site at its dose's pressure. The bonds and the prefactor are rev-vdW-DF2's, and the prefactor goes with the electronic barrier at 300 °C. The lists of fastest steps rank only scissions, chosen transfers and desorption, and not additions or most other reverse steps, which may be faster.", "cycle": {"simulation": "rev-vdW-DF2's at 275 °C", "outcome": "self-limited growth, off the film's composition", "its last cycle's balance for each Co atom, to two figures, without traces but with side reactions, which an endless supply of gas can make huge": "Co(iPr-dad)2(g) + 2 SiH4(g) → CoSi2(s) + 0.056 CH3CH2CH3(g) + 3.4 CH3CHCH2(g) + 0.48 CH3CCH(g) + 3.9 HCN(g) + 6.4 H2(g)", "route": "One closed route along that cycle's net flows, for one unit of CoSi2. Others run beside it, so its net reaction needn't be the balance. On balance this route takes up no H2.", "net": {"reaction": "Co(iPr-dad)2(g) + 2 SiH4(g) → CoSi2(s) + 4 CH3CHCH2(g) + 4 HCN(g) + 6 H2(g)", "electronic energy, and free energy at 200, 300 and 400 °C with each gas at 1 bar, in eV": {"rev-vdW-DF2": [6.35, -2.81, -4.47, -6.14], "r²SCAN+rVV10": [7.53, -1.63, -3.29, -4.95], "optB88-vdW": [6.49, -2.67, -4.33, -5.99], "RPBE": [4.08, -5.08, -6.75, -8.41]}, "agreement": "The functionals agree on the sign at 300 °C, where they differ by up to 3.46 eV, or 73% of its mean size.", "by_other_methods": {"about": "Enthalpy at 298 K, partly from measurement. The gases and the solid's free atoms are in each method, in Gaussians, with rev-vdW-DF2's vibrations. The atoms condense by their elements' measured enthalpies of sublimation (CRC Handbook, 2000), and a compound forms from its elements in rev-vdW-DF2. It has no spin–orbit coupling, whose lowering of a heavy atom would put deposition further downhill. No rate or simulation uses it. Against the tabulated enthalpies of 12 reductions of gaseous halides and oxides by H₂, the mean absolute error was 0.46 eV (20% of the mean size) in ωB97M-V, 0.55 (23%) in ωB97M(2) and 0.35 (15%) in CCSD(T). So ωB97M-V missed our pass mark (0.5 eV and 15%). On the 26 reactions by which the slabs' methods were checked, the mean absolute error was 0.72 eV (21% of the mean size) in ωB97M-V, 0.85 (25%) in ωB97M(2) and 0.32 (9.4%) in CCSD(T). On the 3 that burn ligands, the mean absolute error was 1.68 eV (2.7% of the mean size) in ωB97M-V, 1.68 (2.7%) in ωB97M(2) and 0.32 (2.1%) in CCSD(T) (on the 1 that gave a value). No scored case had Rh or Ir. The double hybrid ωB97M(2) can break down on Ni and Co complexes: it gives 4.0 eV for Ni(CO)4 → Ni + 4 CO, over twice CCSD(T)'s 1.9. No scored case had Co.", "enthalpy_at_25_°C_eV": {"ωB97M-V": 4.82, "ωB97M(2)": 4.84}}}, "doses": [{"dose": "Co(iPr-dad)2", "sum": "Co(iPr-dad)2(g) + 2 Si* → CoSi2(s) + 4 HCN(g) + 4 CHCC* + 12 H2(g)", "steps": [{"step": "Co(iPr-dad)2(g) → Co(iPr-dad)2*", "rev-vdW-DF2": [-2.17, 0.0, 3.6, 3.6, 3.6], "r²SCAN+rVV10": [-2.12, 0.0, 3.6, 3.6, 3.6], "optB88-vdW": [-2.29, 0.0, 3.6, 3.6, 3.6], "RPBE": [0.75, 0.75, -14.5, -13.0, -11.9]}, {"step": "Co(iPr-dad)2* → Co(iPr-dad)* + iPr-dad*", "note": "Its top is the highest of several saddles.", "rev-vdW-DF2": [-2.52, 0.0, 13.0, 13.1, 13.1], "r²SCAN+rVV10": [-2.57, 0.0, 13.0, 13.1, 13.1], "optB88-vdW": [-2.24, 0.0, 13.0, 13.1, 13.1], "RPBE": [-2.08, 0.07, 12.7, 12.8, 12.9], "bonds_at_the_saddle": "Co–N 2.72 Å", "log10_prefactor": 13.1}, {"step": "Co(iPr-dad)* → Co(CH3CH(CH3)NCHCNCH(CH3)CH3)* + H*", "rev-vdW-DF2": [-0.04, 0.68, 8.5, 9.5, 10.2], "r²SCAN+rVV10": [-0.21, 0.62, 9.1, 10.0, 10.6], "optB88-vdW": [0.11, 0.73, 7.9, 9.0, 9.8], "RPBE": [0.23, 0.36, 11.7, 12.0, 12.2], "bonds_at_the_saddle": "C–H 1.60 Å", "log10_prefactor": 15.5}, {"step": "Co(CH3CH(CH3)NCHCNCH(CH3)CH3)* → Co* + CH3CH(CH3)NCHCNCH(CH3)CH3*", "rev-vdW-DF2": [0.6, 1.19, 0.8, 3.0, 4.6], "r²SCAN+rVV10": [0.74, -1.9, 0.8, 2.7], "optB88-vdW": [0.55, 1.09, 1.9, 3.9, 5.4], "RPBE": [0.45, 0.92, 3.7, 5.4, 6.6], "bonds_at_the_saddle": "Co–C 3.60 Å", "log10_prefactor": 13.5}, {"step": "iPr-dad* → CH3CH(CH3)NCHCNCH(CH3)CH3* + H*", "rev-vdW-DF2": [-0.22, 0.49, 9.8, 10.5, 11.0], "r²SCAN+rVV10": [-0.3, 0.52, 9.4, 10.2, 10.7], "optB88-vdW": [-0.2, 0.52, 9.5, 10.2, 10.7], "RPBE": [-0.13, 0.59, 8.7, 9.6, 10.2], "bonds_at_the_saddle": "C–H 1.48 Å", "log10_prefactor": 14.8}, {"step": "CH3CH(CH3)NCHCNCH(CH3)CH3* → CH3CH(CH3)NCCHNC(CH3)CH3* + H*", "times": "2", "rev-vdW-DF2": [0.49, 0.86, 4.4, 5.8, 6.8], "r²SCAN+rVV10": [0.51, 0.88, 4.2, 5.6, 6.6], "optB88-vdW": [0.55, 0.94, 3.6, 5.1, 6.2], "RPBE": [0.67, 1.05, 2.4, 4.1, 5.4], "bonds_at_the_saddle": "C–H 1.72 Å", "log10_prefactor": 13.3}, {"step": "CH3CH(CH3)NCCHNC(CH3)CH3* → CH3CH(CH3)NCCHN* + CH3CCH3*", "times": "2", "rev-vdW-DF2": [0.17, 1.3, 0.8, 3.1, 4.8], "r²SCAN+rVV10": [-0.01, 1.5, -1.4, 1.3, 3.2], "optB88-vdW": [0.18, 1.11, 2.8, 4.8, 6.2], "RPBE": [0.09, 0.84, 5.6, 7.1, 8.2], "bonds_at_the_saddle": "C–N 2.13 Å", "log10_prefactor": 14.5}, {"step": "CH3CH(CH3)NCCHN* → CH3C(CH3)NCCHN* + H*", "times": "2", "rev-vdW-DF2": [0.51, 1.0, 3.2, 4.9, 6.0], "r²SCAN+rVV10": [0.49, 0.98, 3.5, 5.1, 6.2], "optB88-vdW": [0.61, 1.13, 1.9, 3.7, 5.1], "RPBE": [0.68, 1.2, 1.2, 3.2, 4.6], "bonds_at_the_saddle": "C–H 1.68 Å", "log10_prefactor": 13.7}, {"step": "CH3C(CH3)NCCHN* → CH3C(CH2)NCCHN* + H*", "times": "2", "rev-vdW-DF2": [0.11, 0.58, 7.4, 8.3, 8.9], "r²SCAN+rVV10": [0.13, 0.58, 7.3, 8.3, 8.9], "optB88-vdW": [0.13, 0.64, 6.8, 7.8, 8.5], "RPBE": [0.29, 0.78, 5.3, 6.5, 7.5], "bonds_at_the_saddle": "C–H 1.72 Å", "log10_prefactor": 13.4}, {"step": "CH3C(CH2)NCCHN* → CH3C(CH)NCCHN* + H*", "times": "2", "rev-vdW-DF2": [0.54, 0.75, 7.2, 8.4, 9.3], "r²SCAN+rVV10": [0.6, 0.78, 6.9, 8.2, 9.1], "optB88-vdW": [0.51, 0.77, 7.0, 8.2, 9.1], "RPBE": [0.44, 0.64, 8.4, 9.4, 10.1], "bonds_at_the_saddle": "C–H 1.70 Å", "log10_prefactor": 15.0}, {"step": "CH3C(CH)NCCHN* → CH3C(CH)NC* + HCN*", "times": "2", "rev-vdW-DF2": [0.26, 1.15, 1.9, 4.0, 5.5], "r²SCAN+rVV10": [0.21, 1.18, 1.6, 3.7, 5.2], "optB88-vdW": [0.19, 1.2, 1.4, 3.5, 5.1], "RPBE": [-0.03, 1.08, 2.7, 4.6, 5.9], "bonds_at_the_saddle": "C–C 1.96 Å", "log10_prefactor": 14.1}, {"step": "CH3C(CH)NC* → CH3CCH* + CN*", "times": "2", "rev-vdW-DF2": [0.43, 0.98, 3.0, 4.7, 5.9], "r²SCAN+rVV10": [0.37, 0.94, 3.5, 5.1, 6.3], "optB88-vdW": [0.39, 1.09, 1.8, 3.7, 5.1], "RPBE": [0.35, 1.3, -0.4, 1.9, 3.5], "bonds_at_the_saddle": "N–C 2.06 Å", "log10_prefactor": 13.3}, {"step": "CH3CCH3* → CH3CCH2* + H*", "times": "2", "rev-vdW-DF2": [-0.13, 0.25, 11.3, 11.7, 12.0], "r²SCAN+rVV10": [-0.08, 0.27, 11.1, 11.5, 11.8], "optB88-vdW": [-0.14, 0.27, 11.1, 11.5, 11.8], "RPBE": [-0.11, 0.28, 11.0, 11.4, 11.7], "bonds_at_the_saddle": "C–H 1.75 Å", "log10_prefactor": 13.9}, {"step": "CH3CCH2* → CH3CCH* + H*", "times": "2", "rev-vdW-DF2": [0.71, 1.1, 2.7, 4.5, 5.8], "r²SCAN+rVV10": [0.73, 1.13, 2.4, 4.3, 5.6], "optB88-vdW": [0.72, 1.23, 1.2, 3.3, 4.8], "RPBE": [0.71, 1.24, 1.2, 3.3, 4.7], "bonds_at_the_saddle": "C–H 1.61 Å", "log10_prefactor": 14.2}, {"step": "CH3CCH* → CH3CC* + H*", "times": "4", "rev-vdW-DF2": [0.46, 0.78, 6.2, 7.4, 8.3], "r²SCAN+rVV10": [0.4, 0.72, 6.9, 8.0, 8.8], "optB88-vdW": [0.46, 0.89, 4.9, 6.4, 7.4], "RPBE": [0.34, 1.07, 3.1, 4.9, 6.1], "bonds_at_the_saddle": "C–H 1.78 Å", "log10_prefactor": 14.3}, {"step": "CH3CC* → CH2CC* + H*", "times": "4", "rev-vdW-DF2": [0.53, 0.91, 4.0, 5.5, 6.5], "r²SCAN+rVV10": [0.43, 0.82, 5.0, 6.3, 7.2], "optB88-vdW": [0.71, 1.14, 1.7, 3.5, 4.8], "RPBE": [0.86, 1.29, 0.0, 2.2, 3.7], "bonds_at_the_saddle": "C–H 1.76 Å", "log10_prefactor": 13.5}, {"step": "CH2CC* → CHCC* + H*", "times": "4", "rev-vdW-DF2": [0.18, 0.79, 5.1, 6.4, 7.3], "r²SCAN+rVV10": [0.23, 0.87, 4.2, 5.6, 6.7], "optB88-vdW": [0.18, 0.85, 4.5, 5.8, 6.8], "RPBE": [0.35, 0.99, 2.9, 4.6, 5.8], "bonds_at_the_saddle": "C–H 1.51 Å", "log10_prefactor": 13.3}, {"step": "CN* + H* → HCN*", "times": "2", "rev-vdW-DF2": [-0.12, 0.51, 7.9, 8.8, 9.5], "r²SCAN+rVV10": [-0.09, 0.52, 7.8, 8.8, 9.5], "optB88-vdW": [-0.11, 0.56, 7.3, 8.4, 9.1], "RPBE": [-0.09, 0.56, 7.3, 8.4, 9.1], "bonds_at_the_saddle": "C–H 1.51 Å", "log10_prefactor": 13.3}, {"step": "HCN* → HCN(g)", "times": "4", "rev-vdW-DF2": [1.27, 1.27, 3.6, 5.8, 7.4], "r²SCAN+rVV10": [1.48, 1.48, 1.3, 4.0, 5.8], "optB88-vdW": [1.21, 1.21, 4.3, 6.4, 7.8], "RPBE": [0.67, 0.67, 10.0, 11.1, 11.9], "log10_prefactor": 17.0}, {"step": "2 H* → H2*", "times": "12", "rev-vdW-DF2": [-0.21, 0.22, 11.6, 12.0, 12.3], "r²SCAN+rVV10": [-0.26, 0.16, 12.2, 12.5, 12.7], "optB88-vdW": [-0.2, 0.26, 11.1, 11.6, 11.9], "RPBE": [-0.21, 0.26, 11.1, 11.6, 11.9], "bonds_at_the_saddle": "H–H 1.97 Å", "log10_prefactor": 13.9}, {"step": "H2* → H2(g)", "times": "12", "rev-vdW-DF2": [0.66, 0.66, 8.5, 9.6, 10.3], "r²SCAN+rVV10": [0.83, 0.83, 6.6, 8.0, 9.0], "optB88-vdW": [0.59, 0.59, 9.2, 10.2, 10.8], "RPBE": [0.44, 0.44, 10.8, 11.5, 11.9], "log10_prefactor": 15.3}, {"step": "Co* → Co(s)", "note": "r²SCAN+rVV10's energy is left out, since the adatom's borrowed change with spin wouldn't cancel against the solid's own. That functional's simulation still uses it.", "reaction_energy_eV": {"rev-vdW-DF2": -1.12, "optB88-vdW": -1.08, "RPBE": -0.96}}, {"step": "1/2 Co(s) + Si* → 1/2 CoSi2(s)", "times": "2", "reaction_energy_eV": {"rev-vdW-DF2": -0.59, "r²SCAN+rVV10": -0.55, "optB88-vdW": -0.58, "RPBE": -0.57}}]}, {"dose": "SiH4", "sum": "2 SiH4(g) → 4 H2(g) + 2 Si*", "steps": [{"step": "SiH4(g) → SiH4*", "times": "2", "rev-vdW-DF2": [-1.07, 0.0, 5.2, 5.1, 5.1], "r²SCAN+rVV10": [-1.32, 0.0, 5.2, 5.1, 5.1], "optB88-vdW": [-0.95, 0.0, 5.2, 5.1, 5.1], "RPBE": [-0.51, 0.0, 5.2, 5.1, 5.1]}, {"step": "SiH4* → SiH3* + H*, with no saddle by assumption", "times": "2", "note": "Many starts of SiH4* fell apart as they relaxed on the learned potential PET-MAD, so the simulation lets it split and rejoin with no saddle, beside any path that has one. DFT didn't test that.", "reaction_energy_eV": {"rev-vdW-DF2": -0.36, "r²SCAN+rVV10": -0.41, "optB88-vdW": -0.27, "RPBE": -0.25}}, {"step": "SiH3* → SiH2* + H*", "times": "2", "rev-vdW-DF2": [0.04, 0.2, 11.6, 11.9, 12.1], "r²SCAN+rVV10": [-0.02, 0.16, 12.1, 12.3, 12.5], "optB88-vdW": [0.09, 0.25, 11.1, 11.5, 11.8], "RPBE": [0.06, 0.18, 11.8, 12.1, 12.3], "bonds_at_the_saddle": "Si–H 2.28 Å", "log10_prefactor": 13.7}, {"step": "SiH2* → SiH* + H*", "times": "2", "rev-vdW-DF2": [0.24, 0.24, 11.4, 11.8, 12.0], "r²SCAN+rVV10": [0.4, 0.4, 9.8, 10.5, 11.0], "optB88-vdW": [0.25, 0.25, 11.4, 11.8, 12.0], "RPBE": [0.24, 0.24, 11.3, 11.7, 11.9], "bonds_at_the_saddle": "Si–H 2.51 Å", "log10_prefactor": 13.9}, {"step": "SiH* → Si* + H*", "times": "2", "rev-vdW-DF2": [-0.04, 0.01, 12.9, 12.9, 13.0], "r²SCAN+rVV10": [-0.05, 0.0, 13.0, 13.1, 13.1], "optB88-vdW": [-0.04, 0.03, 12.7, 12.8, 12.8], "RPBE": [-0.05, 0.02, 12.9, 12.9, 13.0], "bonds_at_the_saddle": "Si–H 2.17 Å", "log10_prefactor": 13.1}, {"step": "2 H* → H2*", "times": "4", "values": "as above"}, {"step": "H2* → H2(g)", "times": "4", "values": "as above"}]}, {"dose": "H2", "sum": "4 CHCC* + 10 H2(g) → 4 CH3CHCH2(g)", "steps": [{"step": "H2(g) → H2*", "times": "10", "rev-vdW-DF2": [-0.66, 0.0, 5.8, 5.7, 5.7], "r²SCAN+rVV10": [-0.83, 0.0, 5.8, 5.7, 5.7], "optB88-vdW": [-0.59, 0.0, 5.8, 5.7, 5.7], "RPBE": [-0.44, 0.0, 5.8, 5.7, 5.7]}, {"step": "H2* → 2 H*", "times": "10", "rev-vdW-DF2": [0.21, 0.43, 9.6, 10.2, 10.7], "r²SCAN+rVV10": [0.26, 0.42, 9.6, 10.3, 10.7], "optB88-vdW": [0.2, 0.46, 9.2, 9.9, 10.4], "RPBE": [0.21, 0.47, 9.1, 9.8, 10.4], "bonds_at_the_saddle": "H–H 1.97 Å", "log10_prefactor": 14.0}, {"step": "CHCC* + H* → CH2CC*", "times": "4", "rev-vdW-DF2": [-0.18, 0.61, 6.4, 7.6, 8.4], "r²SCAN+rVV10": [-0.23, 0.64, 6.2, 7.4, 8.2], "optB88-vdW": [-0.18, 0.67, 5.9, 7.2, 8.0], "RPBE": [-0.35, 0.64, 6.1, 7.4, 8.2], "bonds_at_the_saddle": "C–H 1.51 Å", "log10_prefactor": 13.0}, {"step": "CH2CC* + H* → CH3CC*", "times": "4", "rev-vdW-DF2": [-0.53, 0.38, 8.9, 9.6, 10.1], "r²SCAN+rVV10": [-0.43, 0.39, 8.7, 9.5, 10.0], "optB88-vdW": [-0.71, 0.43, 8.3, 9.1, 9.7], "RPBE": [-0.86, 0.43, 8.4, 9.2, 9.8], "bonds_at_the_saddle": "C–H 1.76 Å", "log10_prefactor": 12.9}, {"step": "CH3CC* + H* → CH3CCH*", "times": "4", "rev-vdW-DF2": [-0.46, 0.32, 9.0, 9.6, 10.0], "r²SCAN+rVV10": [-0.4, 0.32, 9.1, 9.7, 10.1], "optB88-vdW": [-0.46, 0.43, 7.8, 8.6, 9.2], "RPBE": [-0.34, 0.73, 4.7, 6.0, 7.0], "bonds_at_the_saddle": "C–H 1.78 Å", "log10_prefactor": 12.4}, {"step": "CH3CCH* + H* → CH3CHCH*", "times": "4", "rev-vdW-DF2": [-0.79, 0.56, 7.1, 8.1, 8.9], "r²SCAN+rVV10": [-0.83, 0.47, 8.1, 8.9, 9.5], "optB88-vdW": [-0.81, 0.68, 5.8, 7.0, 7.9], "RPBE": [-0.87, 0.77, 4.9, 6.3, 7.3], "bonds_at_the_saddle": "C–H 1.61 Å", "log10_prefactor": 13.0}, {"step": "CH3CHCH* + H* → CH3CHCH2*", "times": "4", "rev-vdW-DF2": [-0.1, 0.9, 3.5, 5.2, 6.3], "r²SCAN+rVV10": [-0.06, 0.9, 3.5, 5.2, 6.4], "optB88-vdW": [-0.11, 0.96, 2.8, 4.6, 5.9], "RPBE": [-0.15, 0.9, 3.5, 5.2, 6.4], "bonds_at_the_saddle": "C–H 1.42 Å", "log10_prefactor": 13.1}, {"step": "CH3CHCH2* → CH3CHCH2(g)", "times": "4", "rev-vdW-DF2": [1.32, 1.32, 4.0, 6.3, 7.8], "r²SCAN+rVV10": [1.47, 1.47, 2.4, 5.0, 6.8], "optB88-vdW": [1.29, 1.29, 4.4, 6.6, 8.1], "RPBE": [0.49, 0.49, 12.9, 13.1, 13.1], "log10_prefactor": 17.9}]}]}, "competing_reactions": {"fastest_steps_of_each_reactant_and_ligand": {"Co(iPr-dad)2*": [{"step": "Co(iPr-dad)2* → Co(iPr-dad)* + iPr-dad*", "values": "as above"}, {"step": "Co(iPr-dad)2* → Co(CH3CH(CH3)NCHCNCH(CH3)CH3)(iPr-dad)* + H*", "rev-vdW-DF2": [-2.06, 0.82, 7.6, 8.9, 9.9], "r²SCAN+rVV10": [-2.1, 0.99, 5.7, 7.4, 8.6], "optB88-vdW": [-1.91, 0.85, 7.3, 8.6, 9.6], "RPBE": [-1.4, 0.31, 13.0, 13.1, 13.1], "bonds_at_the_saddle": "C–H 1.79 Å", "log10_prefactor": 16.1}, {"step": "Co(iPr-dad)2* → Co(iPr-dad)2(g)", "rev-vdW-DF2": [2.17, 2.17, 0.0, 4.0, 6.7], "r²SCAN+rVV10": [2.12, 2.12, 0.5, 4.4, 7.1], "optB88-vdW": [2.29, 2.29, -1.3, 2.9, 5.8], "RPBE": [-0.75, 0.0, 13.0, 13.1, 13.1], "log10_prefactor": 23.0}], "SiH4*": [{"step": "SiH4* → SiH3* + H*", "rev-vdW-DF2": [-0.36, 0.09, 12.0, 12.1, 12.2], "r²SCAN+rVV10": [-0.41, 0.17, 11.1, 11.4, 11.6], "optB88-vdW": [-0.27, 0.07, 12.2, 12.3, 12.4], "RPBE": [-0.25, 0.11, 11.7, 11.9, 12.0], "bonds_at_the_saddle": "Si–H 1.93 Å", "log10_prefactor": 12.9}, {"step": "SiH4* → SiH4(g)", "rev-vdW-DF2": [1.07, 1.07, 4.8, 6.7, 8.0], "r²SCAN+rVV10": [1.32, 1.32, 2.1, 4.5, 6.1], "optB88-vdW": [0.95, 0.95, 6.0, 7.7, 8.9], "RPBE": [0.51, 0.51, 10.7, 11.6, 12.1], "log10_prefactor": 16.1}], "H2*": [{"step": "H2* → 2 H*", "values": "as above"}, {"step": "H2* → H2(g)", "values": "as above"}], "iPr-dad*": [{"step": "iPr-dad* → CH3CH(CH3)NCHCNCH(CH3)CH3* + H*", "values": "as above"}, {"step": "iPr-dad* → iPr-dad(g)", "rev-vdW-DF2": [2.8, 2.8, -9.3, -4.2, -0.6], "r²SCAN+rVV10": [3.16, 3.16, -13.2, -7.4, -3.4], "optB88-vdW": [2.74, 2.74, -8.7, -3.7, -0.2], "RPBE": [0.53, 0.53, 13.0, 13.1, 13.1], "log10_prefactor": 20.4}]}, "the_precursor_alone": {"about": "One dose and purge of the precursor on the clean face at 400 °C, in rev-vdW-DF2's simulation.", "gases_given_off_less_taken_up_per_nm2": {"H2(g)": 16, "HCN(g)": 5.3, "Co(iPr-dad)2(g)": -1.3, "CH3CH(CH3)NCCHNC(CH3)CH3(g)": 0.043, "iPr-dad(g)": 0.0052}, "left_on_each_nm2": {"CHCC*": 5.2, "C2*": 0.15}, "one_of_its_routes": "CoSi(s) + Co(iPr-dad)2(g) → Co2Si(s) + 4 HCN(g) + 4 CHCC* + 12 H2(g)", "steps": [{"step": "Co(iPr-dad)2(g) → Co(iPr-dad)2*", "values": "as above"}, {"step": "Co(iPr-dad)2* → Co(iPr-dad)* + iPr-dad*", "values": "as above"}, {"step": "Co(iPr-dad)* → Co(CH3CH(CH3)NCHCNCH(CH3)CH3)* + H*", "values": "as above"}, {"step": "Co(CH3CH(CH3)NCHCNCH(CH3)CH3)* → Co* + CH3CH(CH3)NCHCNCH(CH3)CH3*", "values": "as above"}, {"step": "iPr-dad* → CH3CH(CH3)NCHCNCH(CH3)CH3* + H*", "values": "as above"}, {"step": "CH3CH(CH3)NCHCNCH(CH3)CH3* → CH3CH(CH3)NCCHNC(CH3)CH3* + H*", "times": "2", "values": "as above"}, {"step": "CH3CH(CH3)NCCHNC(CH3)CH3* → CH3CH(CH3)NCCHN* + CH3CCH3*", "times": "2", "values": "as above"}, {"step": "CH3CH(CH3)NCCHN* → CH3C(CH3)NCCHN* + H*", "times": "2", "values": "as above"}, {"step": "CH3C(CH3)NCCHN* → CH3C(CH2)NCCHN* + H*", "times": "2", "values": "as above"}, {"step": "CH3C(CH2)NCCHN* → CH3C(CH)NCCHN* + H*", "times": "2", "values": "as above"}, {"step": "CH3C(CH)NCCHN* → CH3C(CH)NC* + HCN*", "times": "2", "values": "as above"}, {"step": "CH3C(CH)NC* → CH3CCH* + CN*", "times": "2", "values": "as above"}, {"step": "CH3CCH3* → CH3CCH2* + H*", "times": "2", "values": "as above"}, {"step": "CH3CCH2* → CH3CCH* + H*", "times": "2", "values": "as above"}, {"step": "CH3CCH* → CH3CC* + H*", "times": "4", "values": "as above"}, {"step": "CH3CC* → CH2CC* + H*", "times": "4", "values": "as above"}, {"step": "CH2CC* → CHCC* + H*", "times": "4", "values": "as above"}, {"step": "CN* + H* → HCN*", "times": "2", "values": "as above"}, {"step": "HCN* → HCN(g)", "times": "4", "values": "as above"}, {"step": "2 H* → H2*", "times": "12", "values": "as above"}, {"step": "H2* → H2(g)", "times": "12", "values": "as above"}, {"step": "Co* → Co(s)", "values": "as above"}, {"step": "2 CoSi(s) → Co2Si(s) + Si*", "reaction_energy_eV": {"rev-vdW-DF2": 0.94, "r²SCAN+rVV10": 0.9, "optB88-vdW": 0.84, "RPBE": 0.96}}, {"step": "Co(s) + Si* → CoSi(s)", "reaction_energy_eV": {"rev-vdW-DF2": -1.09, "r²SCAN+rVV10": -0.94, "optB88-vdW": -1.0, "RPBE": -1.05}}]}, "by_thermodynamics": {"about": "Each reactant's most favourable overall reaction by itself or with the film, whatever its rate, among the calculated solids and this network's gases, by rev-vdW-DF2's free energy at 300 °C.", "Co(iPr-dad)2": {"reaction": "7 CoSi(s) + Co(iPr-dad)2(g) → 4 Co2Si(s) + Si3N4(s) + 8 C(s) + 8 CH4(g)", "electronic energy, and free energy at 200, 300 and 400 °C with each gas at 1 bar, in eV": {"rev-vdW-DF2": [-10.19, -14.91, -15.75, -16.57], "r²SCAN+rVV10": [-11.01, -15.74, -16.58, -17.4], "optB88-vdW": [-11.07, -15.79, -16.63, -17.46], "RPBE": [-9.34, -14.06, -14.9, -15.73]}, "agreement": "The functionals agree on the sign at 300 °C, where they differ by up to 1.73 eV, or 11% of its mean size."}, "SiH4": {"reaction": "CoSi(s) + SiH4(g) → CoSi2(s) + 2 H2(g)", "electronic energy, and free energy at 200, 300 and 400 °C with each gas at 1 bar, in eV": {"rev-vdW-DF2": [-0.4, -0.92, -1.02, -1.12], "r²SCAN+rVV10": [-0.43, -0.95, -1.04, -1.14], "optB88-vdW": [-0.32, -0.84, -0.93, -1.04], "RPBE": [-0.15, -0.67, -0.77, -0.87]}, "agreement": "The functionals agree on the sign at 300 °C, where they differ by up to 0.27 eV, or 29% of its mean size."}, "H2": "none"}, "decomposition_in_the_gas": {"method": "Single points in Gaussian bases in our DFT code, on PBE0-D3(BJ) structures, for the single steps that a search with the learned potential OrbMol-v2 found likeliest. Saddles have transition-state theory's rates, and bonds that break without one a ceiling, from rejoining at every collision. The rates are for 10 Pa of the vapour in 100 Pa of N2, and are forward ones alone, so less is lost where the products rejoin. Surfaces, chains and routes of several steps aren't counted, and can be far faster. Against 5 measured rates of silanes' and aluminium alkyls' eliminations at high pressure, the rates were off by a mean factor of 18.1 in ωB97M-V, 19.8 in PBE0-D3(BJ) and 86.0 in r²SCAN-D4. As free-energy barriers, in ωB97M-V, 8 differences between them of over 0.2 eV (0.68 on average) were 29% off, and 100% had the right sign. So ωB97M-V missed our pass mark (tenfold, with differences under 50% off and 85% right in sign). No transition metal's rate was checked, nor the slowing at low pressure. These rates aren't in the simulation.", "Co(iPr-dad)2": {"fastest_at_400_°C": "Co(iPr-dad)2 → Co(CH3CH(CH3)NCHCHNCHCH3)(iPr-dad) + CH3", "doubts": ["The total lacks Co(iPr-dad)2 → Co(CH3CH(CH3)NCHCHNH)(iPr-dad) + CH3CHCH2, which has no rate but may be faster."], "log10 of a ceiling on the calculated channels' forward rate per second at 200, 300 and 400 °C": {"ωB97M-V": [-4.6, -0.4, 2.6], "PBE0-D3(BJ)": [-3.8, 0.3, 3.2], "r²SCAN-D4": [-2.3, 1.6, 4.3], "ωB97M(2)": [-4.8, -0.5, 2.5]}}, "SiH4": {"fastest_at_400_°C": "SiH4 → SiH2 + H2", "doubts": ["This molecule is one of the check's. At 837 °C and high pressure, ωB97M-V's rate for single molecules is 7.4 times too slow."], "log10 of the calculated channels' forward rate per second at 200, 300 and 400 °C": {"ωB97M-V": [-13.9, -9.4, -6.3], "PBE0-D3(BJ)": [-14.8, -10.2, -6.9], "r²SCAN-D4": [-15.2, -10.5, -7.2], "ωB97M(2)": [-14.9, -10.2, -7.0], "CCSD(T)": [-14.4, -9.8, -6.7]}}, "H2": {"fastest_at_400_°C": "H2 → 2 H", "log10 of a ceiling on the calculated channels' forward rate per second at 200, 300 and 400 °C": {"ωB97M-V": [-39.8, -31.6, -25.8], "PBE0-D3(BJ)": [-38.0, -30.1, -24.5], "r²SCAN-D4": [-39.4, -31.3, -25.6], "ωB97M(2)": [-39.8, -31.6, -25.8], "CCSD(T)": [-40.2, -31.9, -26.1]}}}}, "simulated_growth": {"about": "Simulated every 25 °C. Growth is the metal's atoms a nm² in the last cycle, and counts from 0.15. It's unlimited, as in chemical vapour deposition, if it's over 30 or if a dose of the precursor by itself still deposits over a quarter as much after 200 to 1,900 s of it, on the shared steps, which lack any traps or routes that this cycle's add. That deposit may then still be changing, by tenfold or more. What one reactant deposits otherwise is named at about that share, and etching is a net loss of the metal. Such rates assume an endless supply of gas. Self-limited growth needn't be saturated, since the cycle may clear the residues that stop a reactant by itself. A window is where growth is self-limited, the metal's share of the deposit is within 9 at.% of the film's, the precursor doesn't go on depositing with its residues, and no foreign solid is named. One is named only if it's favoured at the end of every dose (in unlimited growth, of the precursor's), among the elements and the incomplete set of compounds, nearly all binary, that were calculated. The face also has to hold over one atom a nm² of each of its foreign elements, even if only in whole ligands, so a solid may be favoured within a window too. Of several, the one that gains most for each of its atoms is named, though another may be more stable. Wherever growth passed those tests as self-limited, up to five cycles were also run with the precursor's dose 100 times as long, and likewise with that of any co-reactant with Al or Zn. The precursor's part of a deposit is its metal, and that co-reactant's is all the rest. Unless that part was then under 4.5 atoms a nm², or under 7.5 times the usual growth, whole runs followed with the dose 10 and 100 times as long, and one that swings gives its mean. A rise from one length to the next is steep if each usual dose's length adds over 0.15 atoms a nm², and over a quarter of the usual growth. Growth doesn't count as self-limited where that part passes 45 atoms a nm² (80 for the precursor on a metal, with a co-reactant of Si or B, or with one of Al or Zn where the precursor alone deposits under 0.15) with or after a steep rise, even if it then levels off. Where the hundredfold dose gave under 45, but over 13.5 and over 22.5 times the usual growth, a dose 1,000 times as long was run too, which counts only if its own rise is steep. All those runs start from the clean face, which a longer dose can poison sooner, so a rise can be missed. The amounts are given up to 400 °C, and not for the further runs. All four functionals put every checked deposition from a halide, a carbonyl or RuO4 too far uphill, by about half of its enthalpy's mean size, so a lack of growth, or etching, may be false even where they agree.", "doubt": "At 650 °C in optB88-vdW the deposit rises in step with the precursor's dose, though the precursor alone deposits almost nothing. That run has only the shared steps, and may crowd the precursor's own O, N or Si differently, so either result may be false. The precursor's carbon has no sink in the model's main runs, so any that stays shuts the face, and limits the growth by assumption. A lack of deposition by the precursor alone, or a window's upper end, is therefore no sign that it's stable. In the other limit, if its carbon can also become graphite with no barrier, which may be too easy, the precursor alone first goes on depositing at 275 °C in rev-vdW-DF2. Only bare C atoms and chains become graphite, so any other fragments can jam the face, and delay that by over 100 K. Growth counts as self-limited at 575 to 625 °C in optB88-vdW, but may not be saturated, since at up to 100 K less the deposit rises steeply with a longer dose.", "rev-vdW-DF2": {"outcomes": {"50 to 100 °C": "no growth of CoSi, with solid Si3N4 favoured", "125 to 175 °C": "self-limited growth, off the film's composition, with solid Si3N4 favoured", "200 °C": "self-limited growth, off the film's composition, with solid SiC favoured", "225 to 650 °C": "self-limited growth, off the film's composition"}, "°C": [100, 150, 200, 250, 300, 350, 400], "Co in a cycle": [0.06, 0.36, 0.99, 1.3, 1.3, 1.3, 1.3], "Si in a cycle": [0.12, 0.72, 2.0, 2.6, 2.7, 2.7, 2.7], "Co from the precursor alone, with no sink for its carbon": [0.021, 0.016, 0, 0, 0, 0, 0], "Co from the precursor alone, if its residues can form solids, and its carbon graphite, with no barrier": [0.021, 0.016, 0.0053, 0.84, 1.7, 8.8], "still_changing_in_the_last_cycle": "125 to 150 °C", "C left in broken ligands by its first dose": [14, 14, 15, 16, 16, 16, 16], "at_100_°C_where_the_cycles_give_no_growth": {"left_on_each_nm2": {"Si*": 15, "CH3C(CH)NCCHN*": 1.1, "Co(CH3CH(CH3)NCHCNCH(CH3)CH3)*": 0.71, "CH3CH(CH3)NCCHNC(CH3)CH3*": 0.12}}}, "r²SCAN+rVV10": {"outcomes": {"50 to 200 °C": "no growth of CoSi, with solid Si3N4 favoured", "225 to 250 °C": "self-limited growth, off the film's composition, with solid Si3N4 favoured", "275 to 650 °C": "self-limited growth, off the film's composition"}, "°C": [100, 150, 200, 250, 300, 350, 400], "Co in a cycle": [0, 0.056, 0.75, 1.2, 1.2, 1.2], "Si in a cycle": [0, 0.11, 1.5, 2.3, 2.3, 2.5], "Co from the precursor alone, with no sink for its carbon": [0, 0, 0, 0, 0, 0], "Co from the precursor alone, if its residues can form solids, and its carbon graphite, with no barrier": [0, 0, 0.011, 0, 0.66, 1.7, 10], "C left in broken ligands by its first dose": [14, 14, 14, 14, 15, 14, 15], "at_200_°C_where_the_cycles_give_no_growth": {"left_on_each_nm2": {"Si*": 15, "CH3C(CH)N*": 3.9, "Co(CH3CH(CH3)NCHCNCH(CH3)CH3)*": 0.1}, "most_limiting_step": "CH3C(CH3)NH* → CH3C(CH3)NH(g), in the dose and purge of H2. Its barrier on the bare face is 1.96 eV. Made ten times faster both ways, it raises the growth a few cycles later from 0.056 to 0.19, the most of 57 tried that pile up no residue. Over the last 20 of 200 more cycles the mean growth is 0.2 with that haste, and 0.056 without."}}, "optB88-vdW": {"outcomes": {"50 to 100 °C": "no growth of CoSi, with solid Si3N4 favoured", "125 to 175 °C": "self-limited growth, off the film's composition, with solid Si3N4 favoured", "200 to 500 °C": "self-limited growth, off the film's composition", "525 to 550 °C": "growth, off the film's composition; the deposit rises steeply with a longer dose of Co(iPr-dad)2, to several layers", "575 to 625 °C": "self-limited growth, off the film's composition", "650 °C": "growth, off the film's composition; the deposit rises steeply with a longer dose of Co(iPr-dad)2, to several layers"}, "°C": [100, 150, 200, 250, 300, 350, 400], "Co in a cycle": [0.044, 0.7, 1.1, 1.4, 1.4, 1.4, 1.4], "Si in a cycle": [0.088, 1.4, 2.1, 2.8, 2.8, 2.8, 2.8], "Co from the precursor alone, with no sink for its carbon": [0.015, 0.029, 0, 0, 0, 0, 0.013], "Co from the precursor alone, if its residues can form solids, and its carbon graphite, with no barrier": [0.015, 0.029, 0, 0.0064, 0.5, 1.6, 4.6], "C left in broken ligands by its first dose": [14, 14, 13, 16, 16, 16, 16], "at_100_°C_where_the_cycles_give_no_growth": {"left_on_each_nm2": {"Si*": 14, "CH3CH(CH3)NCCHN*": 1.5, "CH3C(CH)NCCHN*": 0.91, "CH3C(CH)NC*": 0.27}, "most_limiting_step": "CH3C(CH)NCCHN* → CH3C(CH)NC* + HCN*, in the dose and purge of SiH4. Its barrier on the bare face is 1.20 eV. Made ten times faster both ways, it raises the growth a few cycles later from 0.044 to 0.095, the most of 26 tried that pile up no residue. Over the last 20 of 200 more cycles the mean growth is 0.1 with that haste, and 0.044 without."}}, "RPBE": {"outcomes": {"50 to 650 °C": "no growth of CoSi"}, "°C": [100, 150, 200, 250, 300, 350, 400], "Co in a cycle": [0, 0, 0, 0, 0, 0, 0], "Si in a cycle": [0, 0, 0, 0, 0, 0, 0], "Co from the precursor alone, with no sink for its carbon": [0, 0, 0, 0, 0, 0, 0], "Co from the precursor alone, if its residues can form solids, and its carbon graphite, with no barrier": [0, 0, 0, 0, 0, 0, 0], "C left in broken ligands by its first dose": [0, 0, 0, 0, 0, 0, 0], "at_400_°C_where_the_cycles_give_no_growth": {"left_on_each_nm2": {"Si*": 15}}}, "rev-vdW-DF2, if every adsorbate crowds every other": {"50 °C": "no growth of CoSi", "75 °C": "no growth of CoSi, with solid Si3N4 favoured", "100 °C": "no growth of CoSi", "125 °C": "no growth of CoSi, with solid C favoured", "150 to 650 °C": "no growth of CoSi"}}, "one_simulated_cycle": {"about": "Cycle 4 of rev-vdW-DF2's simulation at 275 °C, on each nm². Only the largest amounts are given.", "doses": [{"dose": "Co(iPr-dad)2", "gases_given_off_less_taken_up": {"H2(g)": 16, "HCN(g)": 5.2, "Co(iPr-dad)2(g)": -1.3, "CH3CH(CH3)NCCHNC(CH3)CH3(g)": 0.035}, "left_after_its_purge": {"Si*": 13, "CHCC*": 5.3}, "change_in_solids": {"CoSi2(s)": 1.2, "CoSi(s)": 0.096}}, {"dose": "SiH4", "gases_given_off_less_taken_up": {"H2(g)": 5.4, "SiH4(g)": -2.7, "HCN(g)": 0.012}, "left_after_its_purge": {"Si*": 15, "CHCC*": 5.3}, "change_in_solids": {"CoSi2(s)": 0.096, "CoSi(s)": -0.096}}, {"dose": "H2", "gases_given_off_less_taken_up": {"H2(g)": -13, "CH3CHCH2(g)": 4.5, "CH3CCH(g)": 0.65, "CH3CH2CH3(g)": 0.074, "NH3(g)": 0.031, "C2H4(g)": 0.022, "CH3C(CH3)NH(g)": 0.0058}, "left_after_its_purge": {"Si*": 15}, "change_in_solids": {}}]}, "simulated_window_up_to_400_°C": {"rev-vdW-DF2": "none", "r²SCAN+rVV10": "none", "optB88-vdW": "none", "RPBE": "none", "agreement": "No functional has one.", "rev-vdW-DF2, if every adsorbate crowds every other": "none", "self-limited growth, without the window's other conditions": {"rev-vdW-DF2": "125 to 400 °C", "r²SCAN+rVV10": "225 to 400 °C", "optB88-vdW": "125 to 400 °C", "RPBE": "none"}}}